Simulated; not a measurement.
{"material": "KTa₀.₇₅Nb₀.₂₅O₃/K₀.₅Na₀.₅TaO₃ on K₀.₅Na₀.₅TaO₃(001)", "family": "junctions of perovskite oxides", "design": {"substrate": "K0.5Na0.5TaO3", "face": "001", "first": "KTa0.75Nb0.25O3", "second": "K0.5Na0.5TaO3"}, "junction": "KTa₀.₇₅Nb₀.₂₅O₃/K₀.₅Na₀.₅TaO₃ on K₀.₅Na₀.₅TaO₃(001)", "structure": "perovskite", "substrate": "K₀.₅Na₀.₅TaO₃", "face": "(001)", "method": {"program": "dft", "version": "0.2.0 for most permittivities and relaxations of superlattices", "settings": "PAW at 520 eV. Each layer is relaxed in r²SCAN as a strained bulk crystal. Its band edges are those of a dielectric-dependent hybrid, which is PBE0 with its share of exact exchange set once to the inverse of the layer's electronic permittivity in r²SCAN. r²SCAN adds the shifts from a finer k-mesh and from spin–orbit coupling. The potentials at the atoms of an r²SCAN superlattice line up the two layers, whose middles are held while the interfaces relax, and the barriers are the mean of its two interfaces'."}, "check_against_measurements": {"summary": "The barrier for holes was compared with five measured junctions (Schafranek et al., 2011; Treske et al., 2015; Baniecki et al., 2017; Kim et al., 2019; Hoffmann et al., 2026), which are too few for a verdict. Two of the five are photoemission values that their authors think 0.3 and 0.4 eV too small, and two more junctions were left out since laboratories disagree. Its mean error was 0.58 eV in a value, more than the measured values' mean size of 0.34 eV, and 0.43 eV in a change between two junctions, which beats predicting no change (0.73 eV) only through one of the five. Two barriers calculated as 1.1 eV were measured as 0.16 and 0.30 eV, and one calculated as −0.54 eV as 0.15 eV. HSE06, which hadn't been chosen beforehand, did better on the same five, with 0.37 eV in a value and 0.16 eV in a change. The barrier for electrons did worse than predicting no change, with a mean error of 1.2 eV on six junctions, whose values were derived from valence offsets and gaps, or from tunnelling fits that their authors call underestimates (Kim et al., 2017 and 2019; Cho et al., 2021). Alloys and the gaps are unchecked.", "properties": {"barrier for holes": {"bar": "missed, with too few cases, an error in a change of 0.43 eV, against a bar of 0.35 and 0.73 for predicting no change, and an error in a value of 0.58 eV, against a bar of 0.17", "least_change_taken_as_resolved": "0.75 eV"}}, "failed": {"barrier for electrons": "an error in a change of 0.83 eV, against a bar of 0.13 and 0.27 for predicting no change"}}, "warnings": "An alloy is one small ordered cell, the interfaces are undoped, and the atoms don't vibrate. Whether a layer could be grown, or would relax its strain, separate or take another structure, is untested. Each bulk layer keeps a centre of inversion, so a ferroelectric is calculated unpolarised. The superlattice's free planes can polarise. In five junctions with a titanate, barring their moves in the plane changed the r²SCAN line-up by up to 0.05 eV. Relaxed in the DFT code's r²SCAN, eleven alloys' lattice constants lay from 0.1% below to 0.8% above the interpolated ones, so an alloy's strains can be out by that much. Two B cations in equal amounts are in rock-salt order, whose gap may be far from a random alloy's. The layers share an AO plane at one interface and a BO₂ plane at the other, and the barriers are the mean of the two. Those planes leave no charge even where the cations' valences differ, so any electron gas is left out.", "definitions": "The barrier for electrons is the second layer's conduction edge less the first's, and that for holes is the first's valence edge less the second's. Of the four methods, the last is the result, and the only one that the check against measurements speaks of. The substrate only sets the lattice in the plane. Strain is positive under tension, against a lattice that in an alloy is interpolated linearly between calculated ones.", "barriers_from_the_first_layer_into_the_second_eV": {"r²SCAN": {"electrons": 0.402, "holes": -0.02}, "HSE06": {"electrons": 0.446, "holes": -0.03}, "dielectric-dependent hybrid": {"electrons": 0.474, "holes": 0.049}, "that hybrid with spin–orbit coupling": {"electrons": 0.382, "holes": 0.051}}, "calculated_alignment": "between straddling and staggered, as one barrier is under 0.1 eV", "layers": [{"material": "KTa₀.₇₅Nb₀.₂₅O₃", "is_an_ordered_model_of_an_alloy": true, "strains_along_the_cell_vectors_in_the_plane_percent": [-1.38, -1.38], "principal_strains_in_the_plane_percent": [-1.38, -1.38], "strain_along_the_growth_percent": 0.53, "mean_bonds_A": {"Ta–O": 1.981, "Nb–O": 1.982}, "mean_B_O_B_angles_degrees": {"in the plane": 180.0, "across the plane": 180.0}, "electronic_permittivity_r2scan": 5.06, "share_of_exact_exchange": 0.197, "orbitals_of_the_edges_r2scan": {"valence": {"O 2p": 1.0}, "conduction": {"Ta 5d": 0.444, "Nb 4d": 0.551}}, "gap_eV": {"r²SCAN": 2.353, "HSE06": 3.278, "dielectric-dependent hybrid": 3.566, "that hybrid with spin–orbit coupling": 3.514}, "structure_before_relaxing_A": {"symbols": ["O", "O", "O", "O", "O", "O", "O", "O", "O", "O", "O", "O", "Ta", "Ta", "Ta", "Nb", "K", "K", "K", "K"], "cell": [[5.567, 0.0, 0.0], [0.0, 5.567, 0.0], [0.0, 0.0, 8.049924]], "positions": [[1.252575, 1.530925, -0.201254], [4.036075, 1.252575, 0.201254], [1.530925, 4.314425, -0.201254], [4.314425, 4.036075, 0.201254], [0.278342, 0.0, 2.012481], [2.505158, 2.7835, 2.012481], [1.252575, 1.530925, 4.226216], [4.036075, 1.252575, 3.823708], [1.530925, 4.314425, 4.226216], [4.314425, 4.036075, 3.823708], [-0.278342, 0.0, 6.037443], [3.061842, 2.7835, 6.037443], [0.0, 0.0, 0.0], [2.7835, 2.7835, 0.0], [0.0, 0.0, 4.024962], [2.7835, 2.7835, 4.024962], [2.7835, 0.0, 2.012481], [0.0, 2.7835, 2.012481], [2.7835, 0.0, 6.037443], [0.0, 2.7835, 6.037443]]}, "structure_after_relaxing_A": {"symbols": ["O", "O", "O", "O", "O", "O", "O", "O", "O", "O", "O", "O", "Ta", "Ta", "Ta", "Nb", "K", "K", "K", "K"], "cell": [[5.567, 0.0, 0.0], [0.0, 5.567, 0.0], [6e-06, 3.5e-05, 8.025058]], "positions": [[1.391276, 1.391493, 8.025047], [4.175544, 1.391271, 2.1e-05], [1.391462, 4.175764, 8.025036], [4.17573, 4.175542, 1.1e-05], [2.9e-05, 6e-06, 2.00729], [2.783494, 2.783504, 2.00342], [1.39155, 1.391636, 4.012544], [4.175385, 1.391565, 4.012514], [1.391621, 4.175471, 4.012544], [4.175455, 4.175399, 4.012514], [5.566977, 3e-05, 6.017767], [2.783512, 2.783532, 6.021638], [0.0, -0.0, 0.0], [2.7835, 2.7835, 0.0], [3e-06, 1.8e-05, 4.012529], [2.783503, 2.783518, 4.012529], [2.783508, 8e-06, 2.009048], [1.3e-05, 2.783519, 2.009045], [2.783498, 2.7e-05, 6.01601], [-7e-06, 2.783516, 6.016013]]}}, {"material": "K₀.₅Na₀.₅TaO₃", "is_an_ordered_model_of_an_alloy": true, "strains_along_the_cell_vectors_in_the_plane_percent": [0.0, 0.0], "principal_strains_in_the_plane_percent": [0.0, 0.0], "strain_along_the_growth_percent": 1.03, "mean_bonds_A": {"Ta–O": 1.976}, "mean_B_O_B_angles_degrees": {"in the plane": 176.8, "across the plane": 177.8}, "electronic_permittivity_r2scan": 4.76, "share_of_exact_exchange": 0.21, "orbitals_of_the_edges_r2scan": {"valence": {"O 2p": 1.0}, "conduction": {"Ta 5d": 0.999}}, "gap_eV": {"r²SCAN": 2.736, "HSE06": 3.693, "dielectric-dependent hybrid": 4.089, "that hybrid with spin–orbit coupling": 3.946}, "structure_before_relaxing_A": {"symbols": ["O", "O", "O", "O", "O", "O", "O", "O", "O", "O", "O", "O", "Ta", "Ta", "Ta", "Ta", "K", "Na", "K", "Na"], "cell": [[5.567, 0.0, 0.0], [0.0, 5.567, 0.0], [0.0, 0.0, 7.873]], "positions": [[1.252575, 1.530925, -0.196823], [4.036075, 1.252575, 0.196823], [1.530925, 4.314425, -0.196823], [4.314425, 4.036075, 0.196823], [0.278353, 0.0, 1.96825], [2.505147, 2.7835, 1.96825], [1.252575, 1.530925, 4.133323], [4.036075, 1.252575, 3.739677], [1.530925, 4.314425, 4.133323], [4.314425, 4.036075, 3.739677], [-0.278353, 0.0, 5.90475], [3.061853, 2.7835, 5.90475], [0.0, 0.0, 0.0], [2.7835, 2.7835, 0.0], [0.0, 0.0, 3.9365], [2.7835, 2.7835, 3.9365], [2.7835, 0.0, 1.96825], [0.0, 2.7835, 1.96825], [2.7835, 0.0, 5.90475], [0.0, 2.7835, 5.90475]]}, "structure_after_relaxing_A": {"symbols": ["O", "O", "O", "O", "O", "O", "O", "O", "O", "O", "O", "O", "Ta", "Ta", "Ta", "Ta", "K", "Na", "K", "Na"], "cell": [[5.567, 0.0, 0.0], [0.0, 5.567, 0.0], [0.0, 0.0, 7.953786]], "positions": [[1.34385, 1.43965, 7.916644], [4.151273, 1.36775, -0.00194], [1.415727, 4.19925, 7.955727], [4.22315, 4.12735, 0.037143], [0.020175, 0.032599, 1.988447], [2.753797, 2.760869, 1.988447], [1.34385, 1.43965, 4.014036], [4.151273, 1.36775, 3.978834], [1.415727, 4.19925, 3.974953], [4.22315, 4.12735, 3.93975], [5.546825, -0.032599, 5.96534], [2.813203, 2.806131, 5.96534], [-0.0, 0.0, 0.0], [2.7835, 2.7835, 0.0], [-0.0, 0.0, 3.976893], [2.7835, 2.7835, 3.976893], [2.786238, -0.002711, 1.988447], [0.003369, 2.779999, 1.988447], [2.780762, 0.002711, 5.96534], [-0.003369, 2.787001, 5.96534]]}}], "superlattice": {"thicknesses_A": {"K₀.₅Na₀.₅TaO₃": 21.9, "KTa₀.₇₅Nb₀.₂₅O₃": 26.1}, "atoms_held": [1, 3, 6, 8, 11, 14, 17, 20, 23, 26, 29, 31, 34, 36, 39, 42, 45, 48, 51, 53, 56, 59, 63, 66, 70, 73, 76, 79, 82, 85, 89, 92, 95, 98, 102, 105, 108, 111, 115, 118], "structure_before_relaxing_A": {"symbols": ["O", "O", "O", "O", "O", "O", "O", "O", "O", "O", "O", "O", "O", "O", "O", "O", "O", "O", "O", "O", "O", "O", "O", "O", "O", "O", "O", "O", "O", "O", "O", "O", "O", "Ta", "Ta", "Ta", "Ta", "Ta", "Ta", "Ta", "Ta", "Ta", "Ta", "Ta", "K", "K", "K", "Na", "Na", "Na", "K", "K", "Na", "Na", "Na", "O", "O", "O", "O", "O", "O", "O", "O", "O", "O", "O", "O", "O", "O", "O", "O", "O", "O", "O", "O", "O", "O", "O", "O", "O", "O", "O", "O", "O", "O", "O", "O", "O", "O", "O", "O", "O", "O", "O", "Ta", "Ta", "Ta", "Ta", "Ta", "Ta", "Ta", "Ta", "Ta", "Ta", "Nb", "Nb", "Nb", "K", "K", "K", "K", "K", "K", "K", "K", "K", "K", "K", "K", "K"], "cell": [[5.567, 0.0, 0.0], [0.0, 5.567, 0.0], [2e-05, 0.000114, 47.95435]], "positions": [[1.343869, 1.439764, 47.917208], [1.34385, 1.43965, 7.916644], [1.34385, 1.43965, 15.87043], [4.151273, 1.36775, 7.951846], [4.151273, 1.36775, 15.905632], [1.415727, 4.19925, 0.001941], [1.415727, 4.19925, 7.955727], [1.415727, 4.19925, 15.909513], [4.22315, 4.12735, 7.990929], [4.22315, 4.12735, 15.944715], [0.020175, 0.032599, 1.988447], [0.020175, 0.032599, 9.942233], [0.020175, 0.032599, 17.896019], [2.753797, 2.760869, 1.988447], [2.753797, 2.760869, 9.942233], [2.753797, 2.760869, 17.896019], [1.34385, 1.43965, 4.014036], [1.34385, 1.43965, 11.967822], [1.34385, 1.43965, 19.921608], [4.151273, 1.36775, 3.978834], [4.151273, 1.36775, 11.93262], [4.151273, 1.36775, 19.886406], [1.415727, 4.19925, 3.974953], [1.415727, 4.19925, 11.928739], [1.415727, 4.19925, 19.882525], [4.22315, 4.12735, 3.93975], [4.22315, 4.12735, 11.893536], [4.22315, 4.12735, 19.847322], [5.546825, 5.534401, 5.96534], [5.546825, 5.534401, 13.919126], [2.813203, 2.806131, 5.96534], [2.813203, 2.806131, 13.919126], [2.813203, 2.806131, 21.872912], [0.0, 0.0, -0.0], [5.567, 5.567, 7.953786], [5.567, 5.567, 15.907572], [2.7835, 2.7835, 7.953786], [2.7835, 2.7835, 15.907572], [5.567, 5.567, 3.976893], [5.567, 5.567, 11.930679], [5.567, 5.567, 19.884465], [2.7835, 2.7835, 3.976893], [2.7835, 2.7835, 11.930679], [2.7835, 2.7835, 19.884465], [2.786238, 5.564289, 1.988447], [2.786238, 5.564289, 9.942233], [2.786238, 5.564289, 17.896019], [0.003369, 2.779999, 1.988447], [0.003369, 2.779999, 9.942233], [0.003369, 2.779999, 17.896019], [2.780762, 0.002711, 5.96534], [2.780762, 0.002711, 13.919126], [5.563631, 2.787001, 5.96534], [5.563631, 2.787001, 13.919126], [5.563631, 2.787001, 21.872912], [1.391272, 1.391467, 23.879165], [1.391278, 1.391502, 31.904223], [1.391284, 1.391537, 39.929281], [4.175546, 1.39128, 23.879197], [4.175552, 1.391315, 31.904255], [4.175558, 1.39135, 39.929313], [4.175544, 1.391271, 2.1e-05], [1.391458, 4.175738, 23.879154], [1.391464, 4.175773, 31.904212], [1.39147, 4.175808, 39.92927], [4.175732, 4.175551, 23.879187], [4.175738, 4.175586, 31.904245], [4.175744, 4.175621, 39.929303], [4.17573, 4.175542, 1.1e-05], [3.1e-05, 5.567015, 25.886466], [3.7e-05, 5.56705, 33.911524], [4.3e-05, 5.567085, 41.936582], [2.783496, 2.783513, 25.882596], [2.783502, 2.783548, 33.907654], [2.783508, 2.783583, 41.932712], [1.391552, 1.391645, 27.89172], [1.391558, 1.39168, 35.916778], [1.391564, 1.391715, 43.941836], [4.175387, 1.391574, 27.89169], [4.175393, 1.391609, 35.916748], [4.175399, 1.391644, 43.941806], [1.391623, 4.17548, 27.89172], [1.391629, 4.175515, 35.916778], [1.391635, 4.17555, 43.941836], [4.175457, 4.175408, 27.89169], [4.175463, 4.175443, 35.916748], [4.175469, 4.175478, 43.941806], [5.566973, 5.567004, 21.871885], [5.566979, 5.567039, 29.896943], [5.566985, 5.567074, 37.922001], [5.566991, 0.000109, 45.947059], [2.783514, 2.783541, 29.900814], [2.78352, 2.783576, 37.925872], [2.783526, 2.783611, 45.95093], [5.567002, 5.567009, 23.879176], [5.567008, 5.567044, 31.904234], [5.567014, 5.567079, 39.929292], [2.783502, 2.783509, 23.879176], [2.783508, 2.783544, 31.904234], [2.783514, 2.783579, 39.929292], [2.7835, 2.7835, 0.0], [5.567005, 5.567027, 27.891705], [5.567011, 5.567062, 35.916763], [5.567017, 5.567097, 43.941821], [2.783505, 2.783527, 27.891705], [2.783511, 2.783562, 35.916763], [2.783517, 2.783597, 43.941821], [2.78351, 5.567017, 25.888224], [2.783516, 5.567052, 33.913282], [2.783522, 5.567087, 41.93834], [1.5e-05, 2.783528, 25.888221], [2.1e-05, 2.783563, 33.913279], [2.7e-05, 2.783598, 41.938337], [2.783494, 5.567001, 21.870128], [2.7835, 5.567036, 29.895186], [2.783506, 5.567071, 37.920244], [2.783512, 5.567106, 45.945302], [5.566995, 2.783525, 29.895189], [5.567001, 2.78356, 37.920247], [5.567007, 2.783595, 45.945305]]}, "structure_after_relaxing_A": {"symbols": ["O", "O", "O", "O", "O", "O", "O", "O", "O", "O", "O", "O", "O", "O", "O", "O", "O", "O", "O", "O", "O", "O", "O", "O", "O", "O", "O", "O", "O", "O", "O", "O", "O", "Ta", "Ta", "Ta", "Ta", "Ta", "Ta", "Ta", "Ta", "Ta", "Ta", "Ta", "K", "K", "K", "Na", "Na", "Na", "K", "K", "Na", "Na", "Na", "O", "O", "O", "O", "O", "O", "O", "O", "O", "O", "O", "O", "O", "O", "O", "O", "O", "O", "O", "O", "O", "O", "O", "O", "O", "O", "O", "O", "O", "O", "O", "O", "O", "O", "O", "O", "O", "O", "O", "Ta", "Ta", "Ta", "Ta", "Ta", "Ta", "Ta", "Ta", "Ta", "Ta", "Nb", "Nb", "Nb", "K", "K", "K", "K", "K", "K", "K", "K", "K", "K", "K", "K", "K"], "cell": [[5.567, 0.0, 0.0], [0.0, 5.567, 0.0], [2e-05, 0.000114, 47.95435]], "positions": [[1.390747, 1.393847, 47.958595], [1.34385, 1.43965, 7.916644], [1.350396, 1.432616, 15.878044], [4.151273, 1.36775, 7.951846], [4.157903, 1.373481, 15.907294], [1.383337, 4.166947, 0.013838], [1.415727, 4.19925, 7.955727], [1.409643, 4.192204, 15.909981], [4.22315, 4.12735, 7.990929], [4.216668, 4.133326, 15.939639], [0.009242, 0.012981, 1.988869], [0.020175, 0.032599, 9.942233], [0.012701, 0.02009, 17.899654], [2.772031, 2.774313, 1.990059], [2.753797, 2.760869, 9.942233], [2.764477, 2.768805, 17.899482], [1.343053, 1.440521, 4.000915], [1.34385, 1.43965, 11.967822], [1.345342, 1.436862, 19.907713], [4.151745, 1.366123, 3.97821], [4.151273, 1.36775, 11.93262], [4.153318, 1.370572, 19.890686], [1.417689, 4.199232, 3.976421], [1.415727, 4.19925, 11.928739], [1.412047, 4.196433, 19.8888], [4.225639, 4.12509, 3.954417], [4.22315, 4.12735, 11.893536], [4.21949, 4.129841, 19.871117], [5.550918, 5.540845, 5.965474], [5.546825, 5.534401, 13.919126], [2.807843, 2.801228, 5.965649], [2.813203, 2.806131, 13.919126], [2.7924, 2.790375, 21.879109], [0.002157, -0.001918, 0.002438], [5.567, 5.567, 7.953786], [5.566513, 5.565429, 15.909672], [2.7835, 2.7835, 7.953786], [2.784341, 2.783532, 15.909393], [5.567411, 5.564861, 3.977254], [5.567, 5.567, 11.930679], [5.566332, 5.566656, 19.890775], [2.785417, 2.783274, 3.977499], [2.7835, 2.7835, 11.930679], [2.781523, 2.782169, 19.890293], [2.785356, 5.565511, 1.9906], [2.786238, 5.564289, 9.942233], [2.784351, 5.565045, 17.899353], [0.00238, 2.779338, 2.003885], [0.003369, 2.779999, 9.942233], [0.001172, 2.780037, 17.898247], [2.782013, 0.001407, 5.965654], [2.780762, 0.002711, 13.919126], [5.565543, 2.783523, 5.96696], [5.563631, 2.787001, 13.919126], [5.563891, 2.782438, 21.867048], [1.385963, 1.395779, 23.851889], [1.391278, 1.391502, 31.904223], [1.39148, 1.391428, 39.928766], [4.182696, 1.39859, 23.858564], [4.175552, 1.391315, 31.904255], [4.175738, 1.391475, 39.929123], [4.186139, 1.401958, 0.013503], [1.383537, 4.16736, 23.859549], [1.391464, 4.175773, 31.904212], [1.391407, 4.175712, 39.929111], [4.178288, 4.171376, 23.866889], [4.175738, 4.175586, 31.904245], [4.175731, 4.175747, 39.929498], [4.178895, 4.1733, 0.022369], [0.001949, 5.568663, 25.880979], [3.7e-05, 5.56705, 33.911524], [0.000781, 5.567769, 41.936824], [2.781364, 2.78046, 25.875327], [2.783502, 2.783548, 33.907654], [2.783143, 2.783043, 41.933044], [1.391571, 1.391234, 27.888127], [1.391558, 1.39168, 35.916778], [1.392145, 1.391722, 43.94493], [4.175003, 1.391087, 27.886716], [4.175393, 1.391609, 35.916748], [4.175359, 1.391453, 43.94291], [1.391777, 4.17514, 27.886433], [1.391629, 4.175515, 35.916778], [1.392321, 4.175722, 43.942653], [4.175079, 4.175001, 27.885069], [4.175463, 4.175443, 35.916748], [4.175881, 4.1753, 43.940715], [5.559467, 5.555479, 21.880177], [5.566654, 5.56646, 29.894403], [5.566985, 5.567074, 37.922001], [5.564617, 5.56472, 45.946644], [2.783708, 2.783632, 29.898278], [2.78352, 2.783576, 37.925872], [2.786629, 2.787073, 45.951963], [5.56557, 5.565466, 23.870338], [5.567008, 5.567044, 31.904234], [5.567129, 5.567151, 39.929446], [2.78282, 2.78302, 23.869813], [2.783508, 2.783544, 31.904234], [2.783542, 2.783571, 39.929673], [2.784676, 2.7807, 0.00287], [5.566963, 5.566705, 27.8875], [5.567011, 5.567062, 35.916763], [5.56726, 5.56699, 43.942346], [2.783196, 2.782911, 27.88748], [2.783511, 2.783562, 35.916763], [2.784072, 2.783831, 43.942759], [2.783014, 5.566409, 25.879185], [2.783516, 5.567052, 33.913282], [2.783718, 5.567162, 41.939005], [-0.000577, 2.782839, 25.877121], [2.1e-05, 2.783563, 33.913279], [0.000226, 2.783573, 41.939177], [2.782065, 5.566537, 21.878538], [2.783468, 5.566745, 29.892266], [2.783506, 5.567071, 37.920244], [2.784444, 5.566358, 45.948941], [5.566893, 2.783354, 29.892086], [5.567001, 2.78356, 37.920247], [5.568135, 2.782769, 45.951188]]}}, "run_times": ["r²SCAN relaxation of a strained layer in the DFT code, 4 runs (20 atoms): 34 to 51 s each on 16 vCPUs (AMD EPYC, Intel Xeon).", "r²SCAN bands and permittivity of a strained layer in the DFT code, 2 runs (20 atoms): 63 s each on 16 vCPUs (AMD EPYC, Intel Xeon).", "r²SCAN, HSE06, dielectric-dependent hybrid and spin–orbit levels of a strained layer in the DFT code, 2 runs (20 atoms): 61 to 129 s each on 16 vCPUs (AMD EPYC, Intel Xeon).", "r²SCAN relaxation of the superlattice (120 atoms): 160 s on 16 vCPUs (Intel Xeon)."]}